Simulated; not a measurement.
{"formula": "CH5N7O3", "space_group": "C2/c", "property": "relaxed structure and formation energy", "method": {"name": "r²SCAN+rVV10", "program": "dft", "known_error": "On molecular and organic crystals with hydrogen in our tests, none with a Hubbard U, it put 14 formation energies 0.1 eV per atom below their measured enthalpies, and made volumes 5% too small, on average. Its competing phases and elements may have used any of our builds. Put on one zero, their energies agreed within 0.13 meV per atom in nine of ten, but about one magnetic run in fifty ended in another state."}, "notes": ["The hull is built from a list of measured and predicted phases of these elements, in the same method. Most of those were relaxed by a learned potential and then loosely by DFT, which in a few left the potential's cell as it was.", "The formation energy leaves out zero-point energy, which matters with so much hydrogen, and in our tests those of compounds rich in N–H bonds lay 0.06 to 0.19 eV per atom below their measured enthalpies.", "The cohesive energy is relative to free atoms, and not to free molecules.", "An organic compound can lie far above the hull and still keep, since its bonds change only over high barriers.", "The groups are judged by their atoms' distances, and leave out bonds to metals.", "A label such as H1 counts that element's sites, in the structure's order.", "The formation energy is relative to graphite, H₂ molecules, O₂ molecules and N₂ molecules.", "Our list of phases has no other structure of this formula, so none was compared.", "In a crystal of molecules, the gap in r²SCAN+rVV10 was typically 35 to 45% narrower than by G₀W₀ in our tests."], "structure": {"cell": {"a": 17.405, "b": 5.068, "c": 14.17, "beta": 110.81}, "sites": [["C", "8f", 0.1288, 0.156, 0.245], ["H", "8f", 0.0408, 0.0519, 0.6336], ["H", "8f", 0.0712, 0.1768, 0.7565], ["H", "8f", 0.1294, 0.4164, 0.1232], ["H", "8f", 0.159, 0.1238, 0.4665], ["H", "8f", 0.2396, 0.0352, 0.9577], ["O", "8f", 0.0368, 0.2264, 0.9806], ["O", "8f", 0.0483, 0.4642, 0.8586], ["O", "8f", 0.13, 0.4696, 0.5134], ["N", "8f", 0.0707, 0.4057, 0.9491], ["N", "8f", 0.0759, 0.035, 0.7084], ["N", "8f", 0.1463, 0.367, 0.1996], ["N", "8f", 0.1792, 0.1813, 0.342], ["N", "8f", 0.18, 0.0167, 0.4194], ["N", "8f", 0.206, 0.5121, 0.2676], ["N", "8f", 0.2252, 0.4048, 0.3534]], "relaxed_in": "r²SCAN+rVV10", "before_relaxation": {"source": "a measured one from the Crystallography Open Database", "space_group": "C2/c", "cell": {"a": 17.898, "b": 5.229, "c": 14.479, "beta": 112.23}, "sites": [["C", "8f", 0.1284, 0.1575, 0.2426], ["H", "8f", 0.048, 0.0309, 0.6428], ["H", "8f", 0.0715, 0.1446, 0.7442], ["H", "8f", 0.1248, 0.3906, 0.1349], ["H", "8f", 0.1502, 0.1159, 0.4441], ["H", "8f", 0.2196, 0.011, 0.9382], ["O", "8f", 0.0407, 0.2284, 0.9813], ["O", "8f", 0.0479, 0.4573, 0.8612], ["O", "8f", 0.1307, 0.4776, 0.5128], ["N", "8f", 0.072, 0.4023, 0.95], ["N", "8f", 0.0768, 0.0269, 0.7057], ["N", "8f", 0.1468, 0.3573, 0.1977], ["N", "8f", 0.1765, 0.1859, 0.3381], ["N", "8f", 0.1768, 0.0283, 0.4151], ["N", "8f", 0.2052, 0.4997, 0.2655], ["N", "8f", 0.2226, 0.4008, 0.3504]]}}, "values": {"formation_energy_eV_per_atom": -0.138, "energy_above_hull_meV_per_atom": 483, "cohesive_energy_eV_per_atom": 3.98, "band_gap_eV": 3.86, "gap_is_direct": false, "least_direct_gap_eV": 3.95, "density_g_per_cm3": 1.85, "volume_Å3_per_atom": 9.13, "magnetic_order": "none", "covalent_groups_of_non_metals_per_formula_unit": {"CH5N6": 1, "NO3": 1}, "dimensions_of_bonding": 0, "is_polar": false, "nearest_neighbours_Å": {"H–N": 1.01, "O–N": 1.24, "N–N": 1.26, "C–N": 1.31}, "neighbours": {"C": "3 N (1 at 1.31, 1 at 1.34 and 1 at 1.35 Å)", "H1": "1 N at 1.02 Å, facing 1 O at 1.92 Å (N–H···O 154°)", "H2, H4 and H5": "1 N at 1.01 to 1.02 Å, facing 1 O at 2.00 to 2.19 Å (N–H···O 149 to 174°)", "H3": "1 N at 1.05 Å, facing 1 O at 1.66 Å (N–H···O 163°)", "O1, O2 and O3": "1 N at 1.24 to 1.27 Å", "N1": "3 O (1 at 1.24, 1 at 1.25 and 1 at 1.27 Å)", "N2": "2 H at 1.01 and 1.02 Å (118° apart) and 1 C at 1.31 Å", "N3": "1 H at 1.05 Å, 1 C at 1.34 Å and 1 N at 1.36 Å (C–N–N 110°)", "N4": "1 C at 1.35 Å and 2 N at 1.36 and 1.37 Å", "N5": "2 H at 1.02 Å (109° apart) and 1 N at 1.37 Å", "N6 and N7": "2 N at 1.26 to 1.36 Å (108 to 109° apart)"}, "lowest_mixture_of_other_formulas": [{"formula": "NH4HCO3", "space_group": "Pccn", "share_of_atoms": 0.625, "formation_energy_eV_per_atom": -0.965, "structure_is_from": "the Materials Project"}, {"formula": "N2", "space_group": "P4_2/mnm", "share_of_atoms": 0.375, "formation_energy_eV_per_atom": -0.047, "structure_is_from": "the Materials Project"}], "energy_above_that_mixture_meV_per_atom": 483}, "measured": ["Measured at 295 K: a = 17.898 Å, b = 5.229 Å, c = 14.479 Å and β = 112.23° (Inorganic chemistry, 2005; COD 4340429). The relaxed volume is 6.8% smaller. In the measured cell, the relaxed fractional coordinates put every atom but H within 0.09 Å of its measured place, and every H within 0.39 Å. A measured place of H is often rough, above all where it was found with X-rays, which hardly see H and put it too near the atom that it is bonded to."], "notes_on_the_results": {"notes": ["DFT reaches this structure both by itself and after a learned potential has taken the relaxation's first steps. No distortion of lower symmetry was looked for, except any that an order of spins or orbitals brings, so the crystal may be unstable against one.", "Its volume ends 7% smaller than in the measured structure from which it began. The calculation leaves out thermal and zero-point expansion.", "The strongest bonds, judged by their lengths, form separate CH₅N₆ and NO₃ groups, and the shortest contact between those is H–O at 1.66 Å. Between atoms other than H it is O–N at 2.68 Å.", "No moments survive from a start with parallel spins.", "The band gap is indirect, from the zone-boundary point k = (1, 0, 0) to a point near k = (0.8, 0.47, 0.08). The least direct gap lies at a point near k = (0.92, 0.37, 0). Here k is in the reciprocal axes of the conventional cell."]}, "run_times": {"relaxation_and_ground_state": ["The learned potential PET-MAD, first guess at the structure, which DFT may not use (64 atoms): 39 s on 4 vCPUs (AMD EPYC).", "r²SCAN+rVV10 single point, 2 runs (64 atoms, 25 k-points, spin-polarised): 12 to 25 s each on 16 vCPUs.", "r²SCAN+rVV10 relaxation, 4 runs (64 atoms): from 16 s (80 k-points, 2 steps) to 28 s (25 k-points, 14 steps) on 16 vCPUs (AMD EPYC), summing to 83 s.", "r²SCAN+rVV10 single point with band energies, 3 runs (64 atoms, 25 k-points): from 7 s (bands at 15 k-points) to 45 s (bands at 63 k-points) on 16 vCPUs, summing to 61 s.", "Together these used 51 vCPU-minutes."]}}